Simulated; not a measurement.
{"formula": "SnF4", "space_group": "I4/mmm", "property": "relaxed structure and ground state", "method": {"name": "revPBE", "program": "dft", "in_general": "The crystal is relaxed with density functional theory in a plane-wave PAW code, using revPBE, a GGA functional, with spin. DFT starts from a learned potential's guess (PET-MAD or PET-OMat) where that lies near the starting structure, and from the starting structure too where the guess goes far. A few collinear magnetic orders are tried wherever a moment survives, and the relaxation keeps the starting symmetry unless such an order lowers it. All this is at 0 K, for perfectly ordered crystals, without zero-point energy, spin–orbit coupling, a Hubbard U or long-range dispersion forces."}, "caution": "Some of these results are doubtful; see the notes after them.", "structure": {"cell": {"a": 4.2, "c": 11.905}, "sites": [["Sn", "2a", 0, 0, 0], ["F", "4c", 0, 0.5, 0], ["F", "4e", 0, 0, 0.1596]], "relaxed_in": "revPBE", "starting_structure": "a measured one from the Crystallography Open Database", "before_relaxation": {"space_group": "I4/mmm", "cell": {"a": 4.05, "c": 7.93}, "sites": [["Sn", "2a", 0, 0, 0], ["F", "4c", 0, 0.5, 0], ["F", "4e", 0, 0, 0.237]]}}, "values": {"volume_Å3_per_atom": 21.0, "density_g_per_cm3": 3.08, "formation_energy_eV_per_atom": -2.269, "band_gap_eV": 3.71, "least_direct_gap_eV": 3.95, "magnetic_order": "none"}, "measured": ["The calculation began from the structure of COD 1528582 (Naturwissenschaften 49, 254, 1962)."], "notes_on_the_results": {"notes": ["Relaxed SnF₄: space group I4/mmm, 5 atoms in the primitive cell, 21.00 Å³ per atom, 3.08 g/cm³", "Neighbours: Sn has 6 F (2 at 1.90 and 4 at 2.10 Å). F1 has 2 Sn at 2.10 Å (180° apart). F2 has 1 Sn at 1.90 Å.", "The strongest bonds, judged by their lengths, form layers, and the shortest contact between those is F–F at 3.67 Å.", "DFT ends in this structure from a learned potential's guess, which lay near the starting structure.", "Formation energy: −2.269 eV per atom, from grey Sn (space group Fd-3m) and F₂ molecules.", "Magnetism: no moments survive from a start with parallel spins.", "Band gap (revPBE): 3.71 eV, indirect, from the zone-boundary point k = (0.5, 0.5, 0) to Γ. The least direct gap is 3.95 eV, at Γ. Here k is in the reciprocal axes of the conventional cell."], "on_the_method": {"caveats": ["Its layers, chains or molecules are all but unbound in this functional, so its volume probably depends on where the relaxation stopped."]}}, "run_times": {"this_calculation": ["revPBE single point (5 atoms, 128 k-points, spin-polarised): 4 s on 4 vCPUs (AMD EPYC).", "revPBE relaxation, 3 runs (5 atoms): from 4 s (100 k-points, 2 steps) to 24 s (128 k-points, 19 steps) on 4 vCPUs, summing to 32 s.", "revPBE single point with band energies, 2 runs (5 atoms, 100 k-points): 3 s (bands at 7 k-points) and 4 s (bands at 60 k-points) on 4 vCPUs (AMD EPYC).", "Together these used 2.9 vCPU-minutes."]}}